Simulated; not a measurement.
{"formula": "SrPd5As2", "space_group": "Immm", "property": "relaxed structure and formation energy", "method": {"name": "r²SCAN", "program": "dft", "known_error": "On compounds other than oxides and halides in our tests, it missed measured formation enthalpies by 0.06 eV per atom and volumes by 1.6% on average. Its competing phases and elements may have used one too. Put on one zero, their energies agreed within 0.13 meV per atom in nine of ten, but about one magnetic run in fifty ended in another state."}, "notes": ["A learned potential took the relaxation's first steps, and DFT finished it. No distortion of lower symmetry was looked for, except any that an order of spins or orbitals brings, so the crystal may be unstable against one.", "The hull is built from a list of measured and predicted phases of these elements, in the same method. Most of those were relaxed by a learned potential and then loosely by DFT, which in a few left the potential's cell as it was.", "In our tests the cohesive energies of 22 transition metals missed by 0.4 eV per atom on average, and a compound carries its elements' errors in proportion.", "The states at the Fermi level are averaged over about 0.1 eV.", "A label such as Pd1 counts that element's sites, in the structure's order.", "The formation energy is relative to fcc Sr (ferromagnetic in r²SCAN, unlike the real metal; the moments lower that metal by about 8 meV per Sr atom), fcc Pd (ferromagnetic in r²SCAN, unlike the real metal; the moments lower that metal by about 10 meV per Pd atom) and black As (not its usual form).", "Our list of phases has no other structure of this formula, so none was compared."], "structure": {"cell": {"a": 4.145, "b": 7.198, "c": 9.719}, "sites": [["Sr", "2a", 0, 0, 0], ["Pd", "2d", 0.5, 0, 0.5], ["Pd", "8l", 0, 0.1912, 0.3473], ["As", "4j", 0.5, 0, 0.253]], "relaxed_in": "r²SCAN", "before_relaxation": {"source": "a calculated one from the Alexandria database", "space_group": "Immm", "cell": {"a": 4.15, "b": 7.285, "c": 9.823}, "sites": [["Sr", "2a", 0, 0, 0], ["Pd", "2d", 0.5, 0, 0.5], ["Pd", "8l", 0, 0.192, 0.3479], ["As", "4j", 0.5, 0, 0.2529]]}}, "values": {"formation_energy_eV_per_atom": -0.625, "energy_above_hull_meV_per_atom": 13, "cohesive_energy_eV_per_atom": 4.13, "band_gap_eV": 0.0, "states_at_fermi_level_per_eV_per_atom": 0.67, "unenhanced_sommerfeld_coefficient_mJ_per_K2_per_mol_of_atoms": 1.58, "density_g_per_cm3": 8.81, "volume_Å3_per_atom": 18.12, "magnetic_order": "none", "dimensions_of_bonding": 3, "is_polar": false, "nearest_neighbours_Å": {"Pd–As": 2.4, "Sr–As": 3.22}, "neighbours": {"Sr": "4 As at 3.22 Å [SrAs₄ square, angles 80 to 100°]", "Pd1": "2 As at 2.40 Å (180° apart) and 8 Pd at 2.90 Å", "Pd2": "3 As (1 at 2.43 and 2 at 2.65 Å) and 6 Pd at 2.75 to 2.97 Å", "As": "7 Pd (1 at 2.40, 2 at 2.43 and 4 at 2.65 Å) and 2 Sr at 3.22 Å"}, "shortest_distances_of_other_pairs_Å": {"Sr–Pd": 3.38}, "lowest_mixture_of_other_formulas": [{"formula": "SrPd4As2", "space_group": "P4_2/mnm", "share_of_atoms": 0.438, "formation_energy_eV_per_atom": -0.703, "structure_is_from": "Alexandria"}, {"formula": "SrPd3As", "space_group": "I4_1md", "share_of_atoms": 0.312, "formation_energy_eV_per_atom": -0.761, "structure_is_by_analogy": true}, {"formula": "Pd3As", "space_group": "I-4", "share_of_atoms": 0.25, "formation_energy_eV_per_atom": -0.368, "structure_is_from": "the Materials Project"}], "energy_above_that_mixture_meV_per_atom": 13}, "notes_on_the_results": {"notes": ["Through its 4 As, Sr shares edges with 2 Sr and 4 Pd, and corners with 20 Pd. Through its 2 As, Pd1 shares corners with 4 Sr and 12 Pd (Pd–As–Pd 70 to 114°). Through its 3 As, Pd2 shares edges with 1 Sr and 3 Pd, and corners with 4 Sr and 12 Pd (Pd–As–Pd 70 to 140°).", "The relaxed crystal is itself among the listed phases, one from Alexandria.", "No lower state came from starting with parallel or opposed spins."]}, "run_times": {"relaxation_and_ground_state": ["The learned potential PET-MAD, first guess at the structure, which DFT may not use (8 atoms): 16 s on 4 vCPUs (AMD EPYC).", "r²SCAN single point, 9 runs (8 atoms): from 6 s (288 k-points, light settings) to 34 s (288 k-points, spin-polarised, light settings) on 4 vCPUs (AMD EPYC), summing to 2.6 min.", "r²SCAN single point, 2 runs (spin-polarised, light settings): 7 s (16 atoms, 144 k-points) and 9 s (8 atoms, 288 k-points) on 16 vCPUs (AMD EPYC).", "r²SCAN relaxation (8 atoms, 288 k-points, 5 steps): 10 s on 16 vCPUs (AMD EPYC).", "r²SCAN single point with band energies (8 atoms, 288 k-points, bands at 244 k-points): 14 s on 16 vCPUs (AMD EPYC).", "Together these used 22 vCPU-minutes."]}}